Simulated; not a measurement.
{"formula": "VFe3Ni4", "space_group": "I4/mmm", "property": "Bader charges", "method": {"name": "r²SCAN, with Bader's analysis of the density", "program": "our DFT code", "known_error": "In our tests on over 100 crystals, our DFT code's and VASP's mean charges of an element differed by 0.01 e in the median, and by about 0.3 e at most, in perchlorates, where our DFT code's match a calculation with all the electrons."}, "notes": ["Sites are numbered by element in the order of the structure's list, and are given only where an element's atoms differ by 0.05 e or more.", "A Bader charge is not an oxidation state: in a salt it's usually smaller, and in an alloy it also counts how the atoms share the space.", "Our own script averages the atoms' charges, and gives any maximum of the density on a bond between two like atoms of a non-metal or metalloid to those atoms.", "Electrons between the atoms, as in an electride, count as an atom's unless the density has a maximum there.", "The remaining notes are on the crystal's structure and ground state.", "r²SCAN puts the magnetic metals Cr, Fe and Co too low in energy beside many of their compounds, so one that has been made can seem unstable, most of all where that element is among its competing phases.", "r²SCAN can give a metal moments that are too large, or that the real one lacks, and can choose the wrong order."], "structure": {"cell": {"a": 3.533, "c": 14.459}, "sites": [["V", "2a", 0, 0, 0], ["Fe", "2b", 0, 0, 0.5], ["Fe", "4e", 0, 0, 0.2518], ["Ni", "8g", 0, 0.5, 0.1248]], "relaxed_in": "r²SCAN", "starting_structure": "a calculated one from the Alexandria database"}, "values": {"mean_charges_e": {"V": 1.05, "Fe": 0.23, "Ni": -0.43}, "charges_of_unlike_sites_e": {"Fe1": 0.04, "Fe2": 0.32}, "mean_basin_volumes_Å3": {"V": 9.4, "Fe": 11.0, "Ni": 12.0}}, "ground_state": {"method": "r²SCAN", "program": "our DFT code", "energy_above_hull_meV_per_atom": 22, "magnetic_order": "ferrimagnetic"}, "run_times": {"this_property": ["Our DFT code, r²SCAN single point with Bader charges (8 atoms, 1,125 k-points, spin-polarised): 83 s on 4 vCPUs (AMD EPYC)."]}}